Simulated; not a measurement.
{"formula": "Tl2MgSiS4", "space_group": "I-42m", "property": "refractive index and optical absorption", "method": {"name": "r²SCAN by independent particles, moved to HSE06's gap, without excitons, local fields, phonons or spin–orbit coupling", "program": "dft", "known_error": "In our tests on 54 crystals with direct gaps over 1.2 eV, it missed the refractive index measured below the gap by 3% on average, while Abbe numbers were about a quarter too high, and absorption near the edge was often only half the measured."}, "notes": ["If p, d or f levels of Tl form a band edge, spin–orbit coupling mixes them, which can brighten a weak or forbidden transition, though not one that parity forbids, and can shrink the spread between polarisations.", "The onsets share the error of HSE06's gap. In our tests on 56 compounds of Tl, Pb or Bi, HSE06 without spin–orbit coupling missed the measured gap by 0.5 eV on average, and was usually too wide.", "Coordinates of k are in the reciprocal axes of the conventional cell.", "The remaining notes are on the crystal's structure and ground state.", "With spin–orbit coupling a gap in r²SCAN is usually too narrow, so it needn't be nearer the real one than the gap without."], "caution": "Some of these results are doubtful; see the notes after them.", "structure": {"cell": {"a": 7.847, "c": 6.293}, "sites": [["Tl", "4c", 0, 0.5, 0], ["Mg", "2a", 0, 0, 0], ["Si", "2b", 0, 0, 0.5], ["S", "8i", 0.152, 0.152, 0.2889]], "relaxed_in": "r²SCAN", "starting_structure": "a calculated one from the Alexandria database"}, "values": {"refractive_index_at_long_wavelengths": 2.55, "electronic_permittivity": 6.52, "refractive_index_at_589_nm": 2.86, "refractive_index_at_589_nm_by_polarisation": {"across c": 2.81, "along c": 2.95}, "birefringence_at_long_wavelengths": 0.133, "birefringence_at_589_nm": 0.146, "abbe_number": null, "onset_of_direct_absorption_at_1_per_μm_eV": 2.24, "onset_above_band_gap_eV": 0.8, "onset_of_direct_absorption_at_10_per_μm_eV": 2.63, "direct_absorption_at_589_nm_per_μm": 0.46, "efficiency_of_an_ideal_solar_cell_0.5_μm_thick_by_direct_absorption_percent": 11.9}, "ground_state": {"method": "r²SCAN", "program": "dft", "energy_above_hull_meV_per_atom": 35, "magnetic_order": "none"}, "notes_on_the_results": {"notes": ["Every transition is moved up by 0.25 eV, which makes the least direct gap 1.55 eV, as in HSE06. The band gap in HSE06 is 1.44 eV, and without phonons nothing is absorbed between the two.", "The transition across r²SCAN's least direct gap, at the zone-boundary point k = (1, 0, 0), is forbidden or nearly so: its Kane energy 2|p|²/m is under 0.01 eV. The first transition at that point whose mean Kane energy is 1 eV or more lies 0.74 eV higher.", "Direct absorption that is under 1 per μm, but can still matter in a thick piece, begins at the least direct gap of 1.55 eV.", "Some polarisation reaches 1 per μm at 2.16 eV, and at 2.41 eV all of them do, a spread of 0.25 eV. By axis, it is first reached at 2.16 eV across c and 2.41 eV along c.", "Up to 9 eV, the mean ε₂, smoothed by 0.1 eV, has peaks of 9.3 at 5.1 eV, 9.0 at 6.1 eV and 6.7 at 7.6 eV.", "Light of 589 nm lies above the direct gap, so the index there is the real part of a complex one, which we haven't tested and which can change fast with the wavelength. The mean index rises by 0.3023 from 656 to 486 nm, for an Abbe number of 6.2, which doesn't count, since the crystal absorbs at or near those wavelengths.", "Sunlight (AM1.5G) offers 31.4 mA/cm² above the band gap of 1.44 eV, of which a film 500 nm thick on a mirror, with no reflection at its front, absorbs 11.6 by direct transitions. With only the radiative loss of a perfect absorber with that gap, a film's efficiency would be 11.9%.", "Spin–orbit coupling, which is left out, narrows the least direct gap by 0.21 eV, and may move the onsets by as much. The absorption at 589 nm could then be much stronger.", "The remaining notes are on the crystal's structure and ground state.", "Without spin–orbit coupling, a narrow gap in r²SCAN of a compound of Sb, Te, Hg or Tl can be too wide as well as too narrow."]}, "run_times": {"this_property": ["HSE06 single point with band energies (8 atoms, 5×5×5 k-mesh, bands at 4 k-points): 31 s on 16 vCPUs (Intel Xeon).", "r²SCAN single point with independent-particle optics (8 atoms, 96 k-points, 48-point k-mesh for the optics, 69 bands, k·p interpolation between the k-points): 41 s on 4 vCPUs (Intel Xeon).", "r²SCAN single point with independent-particle optics (8 atoms, 96 k-points, 1 k-point for the optics, 13 empty bands): 10 s on 4 vCPUs (Intel Xeon).", "Together these used 12 vCPU-minutes."]}}